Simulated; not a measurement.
{"formula": "HfTaN", "space_group": "P3m1", "property": "orbital make-up of the electronic states", "method": {"name": "r²SCAN, with Löwdin's projections of the states", "program": "our DFT code", "known_error": "In our tests on 61 crystals, our DFT code and VASP agreed within 0.05 eV on a centre and 1 point on a share nine times in ten, but another choice of orbitals often changes a share by 10 to 60% of itself, and typically moves a centre by 0.1 eV, or by 0.3 for an early metal's d and 0.7 for a metal's p."}, "notes": ["Our DFT code projects the states on free atoms' orbitals, made orthogonal by Löwdin's method, and our own script averages over energy, so counts and shares are approximate.", "A shell's centre is the mean energy of the middle 80% of its filled states, over all its element's atoms, and its marks are the means around their 10% and 90% points. Its count includes its share of the bonds, so a formally empty shell has one too.", "What a shell has below the lowest energy that is counted, as in the 2s bands of N, O and F, is left out, so its count can be short.", "Energies are from the Fermi level, and states are counted down to −12 eV. A shell may have gaps between its marks, so its centre is a mean and needn't be a level. Weight in a distant band can pull a mark far out, and the centre too.", "Densities of states are of both spins, and are converged to about 5%, except beside narrow peaks and in dips. Those at the Fermi level are averaged over about 0.1 eV, so beside a steep edge they take in its tail.", "The rest of the states lies in shells that aren't named, such as most elements' outer s, or in no orbital, as between the atoms. Most metals' empty p shells aren't projected on, so their neighbours' counts and shares take in part of that weight.", "These states are calculated without spin–orbit coupling, which would split Hf 5d and Ta 5d."], "caution": "The crystal's structure or ground state is in some doubt; see the notes after the results.", "values": {"filled_shells": {"Hf 5d": {"electrons_per_atom": 2.7, "centre_eV": -2.99, "lower_mark_eV": -6.9, "upper_mark_eV": -0.9}, "Ta 5d": {"electrons_per_atom": 3.6, "centre_eV": -2.92, "lower_mark_eV": -6.8, "upper_mark_eV": -0.9}, "N 2p": {"electrons_per_atom": 4.1, "centre_eV": -6.3, "lower_mark_eV": -7.6, "upper_mark_eV": -3.9}}, "states_at_the_fermi_level_per_eV_per_atom": 0.2, "mean_states_per_eV_per_atom_in_ranges_from_the_fermi_level": {"−1.5 to 0 eV": 0.44, "−0.3 to 0 eV": 0.16, "0 to 0.3 eV": 0.26, "0 to 1.5 eV": 0.41}, "shares_at_the_fermi_level_percent": {"Ta 5d": 48, "Hf 5d": 41, "N 2p": 7, "the rest": 3}, "states_at_the_fermi_level_per_eV_per_atom_of_its_element": {"Hf 5d": 0.25, "Ta 5d": 0.29, "N 2p": 0.044}}, "structure": {"cell": {"a": 3.139, "c": 5.014}, "sites": [["Hf", "1a", 0, 0, 0], ["Ta", "1b", "1/3", "2/3", 0.4901], ["N", "1c", "2/3", "1/3", 0.7397]], "relaxed_in": "r²SCAN", "starting_structure": "a calculated one from the Alexandria database"}, "ground_state": {"method": "r²SCAN", "program": "our DFT code", "energy_above_hull_meV_per_atom": 78, "magnetic_order": "none"}, "notes_on_the_results": {"notes": ["Within 1.5 eV of the Fermi level the density of states, per eV and atom and averaged over about 0.1 eV, is highest (1.12) at −1.10 eV. It stays above half of that from −1.33 to −0.88 eV. Within 1.5 eV of the Fermi level it is lowest (0.13) at −0.35 eV.", "The remaining notes are on the crystal's structure and ground state.", "Another structure of this formula, one from Alexandria in space group P4/nmm, lies 31 meV per atom below the crystal."]}, "run_times": {"this_property": ["Our DFT code, r²SCAN single point with density of states (3 atoms, 1,183 k-points, 7,488-point k-mesh for the density of states): 31 s on 4 vCPUs (AMD EPYC)."]}}